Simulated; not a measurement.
{"formula": "Na2Se·5H2O", "space_group": "Cmcm", "property": "relaxed structure and formation energy", "method": {"name": "r²SCAN+rVV10", "program": "dft", "known_error": "On layered crystals in our tests, it missed measured formation enthalpies by 0.08 eV per atom and volumes by 1.9% on average. Its competing phases and elements may have used any of our builds. Put on one zero, their energies agreed within 0.13 meV per atom in nine of ten, but about one magnetic run in fifty ended in another state."}, "notes": ["A learned potential took the relaxation's first steps, and DFT finished it. No distortion of lower symmetry was looked for, except any that an order of spins or orbitals brings, so the crystal may be unstable against one.", "The hull is built from a list of measured and predicted phases of these elements, in the same method. Most of those were relaxed by a learned potential and then loosely by DFT, which in a few left the potential's cell as it was.", "The formation energy leaves out zero-point energy, which matters with so much hydrogen.", "A label such as Na1 counts that element's sites, in the structure's order.", "Our list of phases has no other structure of this formula, so none was compared.", "The gap in r²SCAN+rVV10 is typically 20 to 30% too narrow, by our tests."], "structure": {"cell": {"a": 6.469, "b": 12.67, "c": 8.767}, "sites": [["Na", "4a", 0, 0, 0], ["Na", "4c", 0, 0.4499, 0.25], ["O", "4c", 0, 0.0853, 0.25], ["O", "16h", 0.2419, 0.3805, 0.0754], ["H", "8g", 0.1216, 0.1311, 0.25], ["H", "16h", 0.1751, 0.355, 0.5182], ["H", "16h", 0.1877, 0.181, 0.62], ["Se", "4c", 0, 0.6844, 0.25]], "relaxed_in": "r²SCAN+rVV10", "before_relaxation": {"source": "a guess, made by putting other elements into another crystal's structure, and relaxing or resizing it with learned potentials", "space_group": "Cmcm", "cell": {"a": 6.531, "b": 12.825, "c": 8.822}, "sites": [["Na", "4a", 0, 0, 0], ["Na", "4c", 0, 0.4494, 0.25], ["O", "4c", 0, 0.0828, 0.25], ["O", "16h", 0.244, 0.3792, 0.0762], ["H", "8g", 0.1204, 0.128, 0.25], ["H", "16h", 0.1766, 0.3543, 0.5164], ["H", "16h", 0.1864, 0.1816, 0.6205], ["Se", "4c", 0, 0.685, 0.25]]}}, "values": {"formation_energy_eV_per_atom": -1.129, "energy_above_hull_meV_per_atom": 0, "cohesive_energy_eV_per_atom": 3.49, "band_gap_eV": 3.6, "gap_is_direct": false, "least_direct_gap_eV": 3.61, "density_g_per_cm3": 1.99, "volume_Å3_per_atom": 9.98, "magnetic_order": "none", "dimensions_of_bonding": 2, "is_polar": false, "nearest_neighbours_Å": {"O–H": 0.98, "Na–O": 2.35, "H–Se": 2.38}, "neighbours": {"Na1": "6 O (4 at 2.35 and 2 at 2.44 Å) [NaO₆ octahedron]", "Na2": "4 O at 2.36 Å and 1 Se at 2.97 Å [NaO₄Se square pyramid]", "O1 and O2": "2 H at 0.98 Å (106 to 107° apart) and 2 Na at 2.35 to 2.44 Å (Na–O–Na 114 to 128°)", "H1": "1 O at 0.98 Å, facing 1 Se at 2.54 Å (O–H···Se 159°)", "H2 and H3": "1 O at 0.98 Å, facing 1 Se at 2.38 Å (O–H···Se 173°)", "Se": "8 H at 2.38 Å (bonded to other atoms) and 1 Na at 2.97 Å"}, "shortest_distances_of_other_pairs_Å": {"Na–Na": 3.96}, "lowest_mixture_of_other_formulas": [{"formula": "H2O", "space_group": "R-3", "share_of_atoms": 0.833, "formation_energy_eV_per_atom": -1.067, "structure_is_from": "the Materials Project"}, {"formula": "Na2Se", "space_group": "Fm-3m", "share_of_atoms": 0.167, "formation_energy_eV_per_atom": -1.253, "structure_is_from": "the Materials Project"}], "energy_above_that_mixture_meV_per_atom": -31}, "notes_on_the_results": {"notes": ["Through its 6 O, Na1 shares corners with 6 Na (Na–O–Na 114 to 128°). Through its 4 O and 1 Se, Na2 shares corners with 4 Na (Na–O–Na 114°).", "The strongest bonds, judged by their lengths, form layers, and the shortest contact between those is H–H at 2.38 Å. Between atoms other than H it is O–Se at 3.36 Å.", "The formation energy is relative to bcc Na, O₂ molecules, H₂ molecules and trigonal Se.", "The relaxed crystal is itself among the listed phases, one built by analogy with a form of Na₂O₅H₁₀S.", "No moments survive from a start with parallel spins.", "The band gap is indirect, from a point near k = (0.1, 0.07, 0.16) to Γ. At their nearest, the two edges' k-points lie 0.16 Å⁻¹ apart. The least direct gap lies at Γ. Here k is in the reciprocal axes of the conventional cell."]}, "run_times": {"relaxation_and_ground_state": ["The learned potential PET-MAD, first guess at the structure, which DFT may not use (36 atoms): 16 s on 4 vCPUs (AMD EPYC).", "r²SCAN+rVV10 single point (36 atoms, 36 k-points, spin-polarised): 7 s on 16 vCPUs (AMD EPYC).", "r²SCAN+rVV10 relaxation, 2 runs (36 atoms): 9 s (120 k-points, 2 steps) and 10 s (36 k-points, 7 steps) on 16 vCPUs (AMD EPYC).", "r²SCAN+rVV10 single point with band energies, 3 runs (36 atoms, 36 k-points): from 5 s (bands at 23 k-points) to 10 s (bands at 49 k-points) on 16 vCPUs, summing to 22 s.", "Together these used 14 vCPU-minutes."]}}